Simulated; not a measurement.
{"formula": "Ba3TaO6", "space_group": "C2/m", "property": "relaxed structure and formation energy", "method": {"name": "r²SCAN", "program": "dft", "known_error": "On oxides and halides in our tests, it missed measured formation enthalpies by 0.07 eV per atom and volumes by 1% on average. Its competing phases and elements may have used any of our builds. Put on one zero, their energies agreed within 0.13 meV per atom in nine of ten, but about one magnetic run in fifty ended in another state."}, "notes": ["A learned potential took the relaxation's first steps, and DFT finished it. No distortion of lower symmetry was looked for, except any that an order of spins or orbitals brings, so the crystal may be unstable against one.", "The values with spin–orbit coupling rest on a further run, with no atom moved and the spins started along c. All the others leave it out.", "The hull is built from a list of measured and predicted phases of these elements, in the same method. Most of those were relaxed by a learned potential and then loosely by DFT, which in a few left the potential's cell as it was.", "In our tests the cohesive energies of 22 transition metals missed by 0.4 eV per atom on average, and a compound carries its elements' errors in proportion.", "The states at the Fermi level are averaged over about 0.1 eV.", "A label such as Ba1 counts that element's sites, in the structure's order.", "The formation energy is relative to bcc Ba, bcc Ta and O₂ molecules.", "Our list of phases has no other structure of this formula, so none was compared.", "r²SCAN can give a metal moments that are too large, or that the real one lacks, and can choose the wrong order."], "caution": "Some of these results are doubtful; see the notes after them.", "structure": {"cell": {"a": 10.619, "b": 6.17, "c": 6.361, "beta": 122.88}, "sites": [["Ba", "2a", 0, 0, 0], ["Ba", "4i", 0.2412, 0, 0.7218], ["Ta", "2d", 0, 0.5, 0.5], ["O", "4i", 0.2928, 0, 0.1888], ["O", "8j", 0.064, 0.2738, 0.3538]], "relaxed_in": "r²SCAN", "before_relaxation": {"source": "a calculated one from the Alexandria database", "space_group": "C2/m", "cell": {"a": 10.778, "b": 6.277, "c": 6.413, "beta": 123.04}, "sites": [["Ba", "2a", 0, 0, 0], ["Ba", "4i", 0.2423, 0, 0.7205], ["Ta", "2d", 0, 0.5, 0.5], ["O", "4i", 0.2938, 0, 0.1877], ["O", "8j", 0.0641, 0.2751, 0.3541]]}}, "values": {"formation_energy_eV_per_atom": -2.915, "energy_above_hull_meV_per_atom": 104, "cohesive_energy_eV_per_atom": 6.03, "band_gap_eV": 0.0, "states_at_fermi_level_per_eV_per_atom": 0.47, "unenhanced_sommerfeld_coefficient_mJ_per_K2_per_mol_of_atoms": 1.11, "density_g_per_cm3": 6.54, "volume_Å3_per_atom": 17.5, "magnetic_order": "ferromagnetic", "kind_of_order_is_decided_in_this_method": false, "net_moment_μB_per_formula_unit": 1.0, "formation_energy_with_spin_orbit_eV_per_atom": -2.915, "band_gap_with_spin_orbit_eV": 0.0, "states_at_fermi_level_with_spin_orbit_per_eV_per_atom": 0.48, "dimensions_of_bonding": 3, "is_polar": false, "nearest_neighbours_Å": {"Ta–O": 1.99, "Ba–O": 2.59}, "neighbours": {"Ba1": "6 O (4 at 2.59 and 2 at 2.66 Å) [BaO₆ octahedron, angles 81 to 99°]", "Ba2": "7 O (5 at 2.66 to 2.75 and 2 at 3.19 Å) [2 more O at 3.45 Å]", "Ta": "6 O (4 at 1.99 and 2 at 2.01 Å) [TaO₆ octahedron]", "O1": "1 Ta at 2.01 Å and 4 Ba (1 at 2.66, 1 at 2.71 and 2 at 3.19 Å)", "O2": "1 Ta at 1.99 Å and 3 Ba (1 at 2.59, 1 at 2.66 and 1 at 2.75 Å)"}, "shortest_distances_of_other_pairs_Å": {"Ba–Ta": 3.71, "Ba–Ba": 3.82}, "lowest_mixture_of_other_formulas": [{"formula": "Ba5Ta2O9(O2)", "space_group": "C2/c", "share_of_atoms": 0.9, "formation_energy_eV_per_atom": -3.048, "structure_is_by_analogy": true}, {"formula": "BaO", "space_group": "Fm-3m", "share_of_atoms": 0.1, "formation_energy_eV_per_atom": -2.759, "structure_is_from": "the Materials Project"}], "energy_above_that_mixture_meV_per_atom": 104}, "notes_on_the_results": {"notes": ["Through its 6 O, Ba1 shares edges with 6 Ba, and corners with 2 Ba (Ba–O–Ba 91°) and 6 Ta. Through its 7 O, Ba2 shares edges with 7 Ba and 3 Ta, and corners with 3 Ba and 1 Ta. Through its 6 O, Ta shares edges with 6 Ba, and corners with 8 Ba.", "The magnetic order is undecided, since the lowest states are too close to rank with confidence.", "The crystal's carriers and moments are those of holes in its anions' p bands. A functional without exact exchange spreads such holes too far, and so can a hybrid on the same symmetric structure. A real crystal would probably trap them, on single anions or in bonds between two, and not be a magnetic metal."]}, "run_times": {"relaxation_and_ground_state": ["The learned potential PET-MAD, first guess at the structure, which DFT may not use (10 atoms): 13 s on 4 vCPUs (AMD EPYC).", "r²SCAN single point, 4 runs (10 atoms): from 9 s (48 k-points, spin-polarised) to 28 s (144 k-points, spin-polarised, light settings) on 4 vCPUs (AMD EPYC), summing to 60 s.", "r²SCAN single point, 15 runs (spin-polarised): from 6 s (10 atoms, 196 k-points, light settings) to 27 s (20 atoms, 256 k-points) on 16 vCPUs (AMD EPYC), summing to 3.5 min.", "r²SCAN relaxation, 2 runs (spin-polarised): 12 s (10 atoms, 6×6×6 k-mesh, 5 steps) and 1.9 min (20 atoms, 256 k-points, 8 steps) on 16 vCPUs (AMD EPYC).", "r²SCAN single point (20 atoms, 98 k-points, spin-polarised, light settings): 20 s on 16 vCPUs (AMD EPYC).", "r²SCAN single point with band energies, 2 runs (10 atoms, 8×8×8 k-mesh, spin-polarised): 16 s (bands at 32 k-points) and 24 s (bands at 320 k-points) on 16 vCPUs (AMD EPYC).", "r²SCAN single point with density of states (10 atoms, 5×5×5 k-mesh, 10×10×10 k-mesh for the density of states, spin-polarised): 11 s on 16 vCPUs (AMD EPYC).", "r²SCAN+SOC single point with density of states (10 atoms, 5×5×5 k-mesh, 10×10×10 k-mesh for the density of states): 97 s on 16 vCPUs (AMD EPYC).", "Together these used 2.3 vCPU-hours."]}}